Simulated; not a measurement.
{"formula": "AgZnF5", "space_group": "P-1", "property": "electric field gradients and quadrupole couplings", "method": {"name": "r²SCAN", "program": "dft", "known_error": "In our tests on 74 crystals, 83 quadrupole couplings of various elements lay typically 10% from the measured ones, and within 25% four times in five, though small ones can be far off."}, "notes": ["The gradients are for atoms at rest. Vzz is the tensor's principal value of largest size. A coupling is the size of eQVzz/h, for the isotope's tabulated quadrupole moment Q (Stone, IAEA, INDC(NDS)-0833, 2021). A site's number counts its element's sites in the structure's order."], "caution": "The crystal's structure or ground state is in some doubt; see the notes after the results.", "values": {"sites": {"Ag1": {"Vzz_1e21_V_per_m2": -29.1, "asymmetry": 0.47}, "Ag2": {"Vzz_1e21_V_per_m2": -29.3, "asymmetry": 0.09}, "Zn": {"Vzz_1e21_V_per_m2": -5.19, "asymmetry": 0.29, "Vzz_axis": "towards a neighbouring F", "isotope": "67Zn", "quadrupole_coupling_size_MHz": 15.3, "highest_NQR_line_MHz": 4.52}, "F1": {"Vzz_1e21_V_per_m2": 10.3, "asymmetry": 0.56}, "F2": {"Vzz_1e21_V_per_m2": 21.8, "asymmetry": 0.29}, "F3": {"Vzz_1e21_V_per_m2": 25.7, "asymmetry": 0.02}, "F4": {"Vzz_1e21_V_per_m2": 16.7, "asymmetry": 0.49}, "F5": {"Vzz_1e21_V_per_m2": 22.0, "asymmetry": 0.15}}}, "structure": {"cell": {"a": 4.938, "b": 5.508, "c": 7.751, "alpha": 106.12, "beta": 96.92, "gamma": 106.18}, "sites": [["Ag", "1a", 0, 0, 0], ["Ag", "1g", 0, 0.5, 0.5], ["Zn", "2i", 0.4619, 0.2866, 0.7805], ["F", "2i", 0.1411, 0.9766, 0.7017], ["F", "2i", 0.2227, 0.5086, 0.7252], ["F", "2i", 0.307, 0.9038, 0.1156], ["F", "2i", 0.2788, 0.3635, 0.0364], ["F", "2i", 0.3525, 0.6646, 0.4246]], "relaxed_in": "r²SCAN", "starting_structure": "a calculated one from the Materials Project"}, "ground_state": {"method": "r²SCAN", "program": "dft", "energy_above_hull_meV_per_atom": 67, "magnetic_order": "none"}, "notes_on_the_results": {"notes": ["The remaining notes are on the crystal's structure and ground state.", "The crystal's relaxation moved far from the starting structure.", "In r²SCAN, a gap as narrow as this crystal's is often half the real one, or less."]}, "run_times": {"this_property": ["r²SCAN single point with electric field gradients (14 atoms, 216 k-points): 14 s on 16 vCPUs (Intel Xeon)."]}}